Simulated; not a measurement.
{"fragment": "CH2CCCHCHC", "formula": "C6H4", "face": "Rh(211)", "about": "Part of a network of reactions for the thermal atomic layer deposition of Rh on itself. The slab was cut from the crystal at rev-vdW-DF2's lattice (a = 3.811 Å), and is 8.4 Å thick, with its lowest 50% of atoms held. It has (111) terraces three atoms wide, between (100) steps. In rev-vdW-DF2's tests of this slab with Cl, CO and an adatom, a finer k-mesh than the energies' moved an energy of adsorption by up to 0.02 eV (1.3%), a wider cell (where the site was the same) by 0.006 eV (0.4%), and more held layers by 0.03 eV (1.7%), where the percentages are of those energies' mean size. The clean slab has no moment in rev-vdW-DF2, but r²SCAN+rVV10 has a magnetic state that is 2 meV an atom lower, which isn't used.", "method": "Plane-wave PAW DFT. rev-vdW-DF2 made the structures and vibrations, from starts that learned potentials proposed, and r²SCAN+rVV10, optB88-vdW and RPBE are single points on those structures. optB88-vdW is close kin to rev-vdW-DF2, so their agreement shows little, and RPBE has no dispersion, so it binds large fragments too weakly. A star marks what is adsorbed. Each fragment is alone in its cell on a clean face, where a film that grows is crowded and rough. Energies are electronic, with no zero-point energy unless they say so. The slab is Rh72, with its lowest 36 atoms held, in a cell of 1.07 nm² by 25 Å, with a dipole correction. Its k-mesh is 2×2 shifted for structures and 3×3 for energies, which are extrapolated from a Gaussian smearing of 0.2 eV. Each energy had a search for lower electronic states. rev-vdW-DF2's also tested for a magnet, and the other methods have spin only where it found one. Free molecules and solids were relaxed in rev-vdW-DF2 too, in cells and meshes of their own, and each method has one cutoff for them and the slab. Atoms count as bonded within 1.22 times the sum of their covalent radii plus 0.1 Å, and hollows of different stacking aren't told apart. Wavenumbers are with the slab held still, so by the reduced mass the stretch of a bond to one of its atoms is too low, by up to about half where that atom is much the lighter.", "search": "The learned potential PET-MAD relaxed 112 starts, which were made by docking it at random sites. It then tried 96 changes to the lowest. Another learned potential relaxed 144 more starts. DFT relaxed 5 of the proposed structures.", "known_errors": ["Against 9 binding energies of H, O and small molecules on Ru, Rh and Ir, derived from measurements, the mean absolute error was 0.33 eV (29% of the mean size) in rev-vdW-DF2, 0.49 (43%) in r²SCAN+rVV10, 0.33 (29%) in optB88-vdW and 0.29 (25%) in RPBE. In rev-vdW-DF2, all of them were too strong. RPBE's error is mostly that of NH₃ and two alkanes, which it binds too weakly or not at all. In rev-vdW-DF2, 7 differences between them of over 0.2 eV (0.61 on average) were 25% off, and 100% had the right sign. So rev-vdW-DF2 missed our pass mark (0.2 eV and 25%, with differences under 50% off and 85% right in sign). Trends between faces are barely tested. No measured case had a halogen, a precursor or a large ligand, or was on Mo or a compound.", "A random 75 early fragments were searched again, about three times as hard and from another seed. In rev-vdW-DF2 that found a state over 0.1 eV lower (3% of a mean formation energy) in 6 of them, by at most 0.8 eV. The larger ones among them had had about 50 to 65 starts on PET-MAD, where later ones have 112."], "first_starts_that_became_something_else_on_PET-MAD": {"CH2CCCHCC* + H*": 2, "cyclo[C(CH2)CCHCHC]*": 1, "CHCCCHCHC* + H*": 1, "cyclo[CCH(CCCH2)CH]*": 1}, "formation_energy_eV": {"reaction": "6 CH4(g) → CH2CCCHCHC* + 10 H2(g)", "rev-vdW-DF2": 5.35, "r²SCAN+rVV10": 5.86, "optB88-vdW": 5.6, "RPBE": 7.75, "range": "2.40 eV, 39% of their mean size (0.51 eV without RPBE)", "signs": "agree"}, "in_rev-vdW-DF2": {"bonded": "C to 3 Rh; C to 1 Rh (×3); C to 2 Rh (×2)", "bonds_to_the_slab_Å": {"C1–Rh(s)": [1.94, 1.98, 2.06], "C2–Rh(s)": [2.34], "C4–Rh(s)": [2.18], "C6–Rh(s)": [2.03, 2.11], "C7–Rh(s)": [2.03, 2.11], "C8–Rh(s)": [2.17]}, "own_bonds_Å": {"C1–C2": 1.45, "C2–C4": 1.45, "C4–C6": 1.44, "C6–C7": 1.42, "C7–C8": 1.42}, "bader_charge_e": -0.68, "bader_charges_e": {"C1": -0.3, "C2": -0.08, "C4": -0.06, "C6": -0.18, "C7": -0.18, "C8": -0.1}, "work_function_eV": {"clean": 5.15, "with_it": 4.57}, "d_band_centre_of_the_bonded_atoms_when_clean_eV": -1.75, "largest_move_of_a_slab_atom_Å": 0.19, "wavenumbers_cm-1": "171 222 259 289 343 374 394 399 448 514 527 622 663 688 751 823 873 935 999 1037 1084 1155 1268 1293 1392 1430 2982 3025 3047 3070", "poses_and_their_eV_above_it_on_the_structures_mesh": [["C to 3 Rh; C to 1 Rh (×3); C to 2 Rh (×2)", 0.0], ["C to 3 Rh; C to 1 Rh (×3); C to 2 Rh (×2)", 0.05], ["C to 3 Rh; C to 1 Rh (×3); C to 2 Rh (×2)", 0.15], ["C to 3 Rh; C to 1 Rh (×3); C to 2 Rh (×2)", 0.19]], "structure_Å": "C1 0.00 0.00 0.08; C2 -0.52 -0.65 1.27; H3 -1.04 -0.06 2.04; C4 0.28 -1.80 1.62; H5 0.29 -2.21 2.63; C6 1.27 -2.14 0.63; C7 2.44 -2.95 0.63; C8 2.89 -3.86 1.63; H9 2.36 -3.91 2.59; H10 3.93 -4.17 1.64; Rh(s) -1.13 0.43 -1.44; Rh(s) 1.02 -1.27 -1.19; Rh(s) 1.34 1.30 -0.59; Rh(s) -2.42 -1.31 0.07; Rh(s) -0.50 -3.17 0.10; Rh(s) 3.12 -2.97 -1.28; Rh(s) 1.68 -4.84 0.10"}, "run_times": ["a search for a fragment's poses with the learned potential PET-MAD (82 atoms): 533 s on 16 vCPUs (AMD EPYC).", "relaxations with a learned potential, and not DFT (82 atoms): 27 s on one shared H100.", "rev-vdW-DF2 relaxation of a slab, 6 runs (72 to 82 atoms): 34 to 411 s each on 16 vCPUs (AMD EPYC, Intel Xeon).", "rev-vdW-DF2 single point on a slab, with a search for lower electronic states, 3 runs (72 to 82 atoms): 25 to 390 s each on 16 vCPUs (AMD EPYC).", "r²SCAN+rVV10 single point on a slab, with a search for lower electronic states, 2 runs (72 to 82 atoms): 122 to 179 s each on 16 vCPUs (AMD EPYC).", "optB88-vdW single point on a slab, with a search for lower electronic states, 2 runs (72 to 82 atoms): 38 to 58 s each on 16 vCPUs (AMD EPYC).", "RPBE single point on a slab, with a search for lower electronic states, 2 runs (72 to 82 atoms): 29 to 52 s each on 16 vCPUs (AMD EPYC).", "rev-vdW-DF2 force constants of an adsorbate by finite differences in the DFT code, 2 runs (82 atoms): 598 to 1,099 s each on 16 vCPUs (AMD EPYC, Intel Xeon)."]}